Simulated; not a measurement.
{"formula": "Rb3TeBr", "space_group": "Pnma", "property": "orbital make-up of the electronic states", "method": {"name": "r²SCAN+rVV10, with Löwdin's projections of the states", "program": "our DFT code", "known_error": "In our tests on 61 crystals, our DFT code and VASP agreed within 0.05 eV on a centre and 1 point on a share nine times in ten, but another choice of orbitals often changes a share by 10 to 60% of itself, and typically moves a centre by 0.1 eV, or by 0.3 for an early metal's d and 0.7 for a metal's p."}, "notes": ["Our DFT code projects the states on free atoms' orbitals, made orthogonal by Löwdin's method, and our own script averages over energy, so counts and shares are approximate.", "A shell's centre is the mean energy of the middle 80% of its filled states, over all its element's atoms, and its marks are the means around their 10% and 90% points. Its count includes its share of the bonds, so a formally empty shell has one too.", "Energies are from the valence-band top, and states are counted down to −17 eV. A shell may have gaps between its marks, so its centre is a mean and needn't be a level. Weight in a distant band can pull a mark far out, and the centre too.", "The shares of the highest filled and the lowest empty state are means over any states that are degenerate with them. Those within 0.3 eV can differ, since a flatter band nearby can outweigh that state.", "These states are calculated without spin–orbit coupling, which would split Br 4p, Rb 4p and Te 5p.", "The remaining notes are on the crystal's structure and ground state.", "The gap in r²SCAN+rVV10 is typically 20 to 30% too narrow, by our tests.", "With spin–orbit coupling a gap in r²SCAN+rVV10 is usually too narrow, so it needn't be nearer the real one than the gap without."], "caution": "Some of these results are doubtful; see the notes after them.", "structure": {"cell": {"a": 8.612, "b": 5.627, "c": 17.061}, "sites": [["Rb", "4c", 0.0225, 0.25, 0.135], ["Rb", "4c", 0.1765, 0.25, 0.5205], ["Rb", "4c", 0.3206, 0.25, 0.7735], ["Te", "4c", 0.4312, 0.25, 0.1588], ["Br", "4c", 0.1064, 0.25, 0.9355]], "relaxed_in": "r²SCAN+rVV10", "starting_structure": "a calculated one from the Alexandria database"}, "values": {"filled_shells": {"Rb 4p": {"electrons_per_atom": 6.0, "centre_eV": -11.22, "lower_mark_eV": -11.4, "upper_mark_eV": -11.0}, "Te 5s": {"electrons_per_atom": 1.8, "centre_eV": -8.71, "lower_mark_eV": -9.1, "upper_mark_eV": -8.7}, "Te 5p": {"electrons_per_atom": 5.4, "centre_eV": -0.34, "lower_mark_eV": -0.7, "upper_mark_eV": -0.1}, "Br 4p": {"electrons_per_atom": 5.8, "centre_eV": -2.94, "lower_mark_eV": -3.3, "upper_mark_eV": -2.6}}, "shares_within_0.3_eV_of_the_valence_band_top_percent": {"Te 5p": 94, "the rest": 6}, "shares_within_0.3_eV_of_the_conduction_band_bottom_percent": {"Te 5s": 13, "Te 5p": 3, "Br 4p": 1, "the rest": 83}, "shares_of_the_highest_filled_state_percent": {"Te 5p": 96, "the rest": 4}, "shares_of_the_lowest_empty_state_percent": {"Te 5s": 14, "the rest": 85}}, "ground_state": {"method": "r²SCAN+rVV10", "program": "our DFT code", "energy_above_hull_meV_per_atom": 27, "magnetic_order": "none"}, "notes_on_the_results": {"notes": ["The highest energy at which Rb 4p holds most of the states is −10.94 eV, and the next band begins 2.10 eV above that.", "The rest of the states lies in shells that aren't named, such as most elements' outer s, or in no orbital, as between the atoms. At the conduction-band bottom it is so large that the named shells are a poor description. Most metals' empty p shells aren't projected on, so their neighbours' counts and shares take in part of that weight."]}, "run_times": {"this_property": ["Our DFT code, r²SCAN+rVV10 single point with density of states (20 atoms, 45 k-points, 280-point k-mesh for the density of states): 1.7 min on 16 vCPUs (Intel Xeon)."]}}